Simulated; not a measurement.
{"formula": "ZrAl2", "space_group": "P6_3/mmc", "property": "relaxed structure and formation energy", "method": {"name": "r²SCAN", "program": "dft", "known_error": "On alloys and other crystals with few anions or none in our tests, it missed measured formation enthalpies by 0.05 eV per atom and volumes by 1.5% on average."}, "notes": ["A learned potential took the relaxation's first steps, and DFT finished it. No distortion of lower symmetry was looked for, except any that an order of spins or orbitals brings, so the crystal may be unstable against one.", "The hull is built from a list of measured and predicted phases of these elements, in the same method. Most of those were relaxed by a learned potential and then loosely by DFT, which in a few left the potential's cell as it was.", "In our tests the cohesive energies of 22 transition metals missed by 0.4 eV per atom on average, and a compound carries its elements' errors in proportion.", "The states at the Fermi level are averaged over about 0.1 eV.", "A label such as Al1 counts that element's sites, in the structure's order.", "The formation energy is relative to ω-Zr (lower in r²SCAN than its usual form) and fcc Al."], "structure": {"cell": {"a": 5.282, "c": 8.729}, "sites": [["Zr", "4f", "1/3", "2/3", 0.0646], ["Al", "2a", 0, 0, 0], ["Al", "6h", 0.8292, 0.6584, 0.25]], "relaxed_in": "r²SCAN", "before_relaxation": {"source": "a calculated one from the Materials Project", "space_group": "P6_3/mmc", "cell": {"a": 5.276, "c": 8.739}, "sites": [["Zr", "4f", "1/3", "2/3", 0.0651], ["Al", "2a", 0, 0, 0], ["Al", "6h", 0.8293, 0.6586, 0.25]]}}, "values": {"formation_energy_eV_per_atom": -0.607, "energy_above_hull_meV_per_atom": 0, "cohesive_energy_eV_per_atom": 4.9, "band_gap_eV": 0.0, "states_at_fermi_level_per_eV_per_atom": 0.3, "unenhanced_sommerfeld_coefficient_mJ_per_K2_per_mol_of_atoms": 0.71, "density_g_per_cm3": 4.57, "volume_Å3_per_atom": 17.58, "magnetic_order": "none", "dimensions_of_bonding": 3, "is_polar": false, "nearest_neighbours_Å": {"Al–Al": 2.58, "Zr–Al": 3.1}, "neighbours": {"Zr": "12 Al (9 at 3.10 and 3 at 3.12 Å) and 4 Zr (1 at 3.24 and 3 at 3.25 Å)", "Al1": "6 Al at 2.68 Å and 6 Zr at 3.10 Å [icosahedron]", "Al2": "6 Al (2 at 2.58, 2 at 2.68 and 2 at 2.71 Å) and 6 Zr (4 at 3.10 and 2 at 3.12 Å) [icosahedron]"}, "lowest_mixture_of_other_formulas": [{"formula": "Zr2Al3", "space_group": "Fdd2", "share_of_atoms": 0.556, "formation_energy_eV_per_atom": -0.573, "structure_is_from": "the Materials Project"}, {"formula": "ZrAl3", "space_group": "I4/mmm", "share_of_atoms": 0.444, "formation_energy_eV_per_atom": -0.525, "structure_is_from": "the Materials Project"}], "energy_above_that_mixture_meV_per_atom": -55}, "measured": ["The measured enthalpy of formation is −0.584 ± 0.023 eV per atom, at 298 K, by solution calorimetry, taken here to be of the form with space group P6_3/mmc (Maciąg, Journal of Thermal Analysis and Calorimetry, 2018).", "Another published value of the enthalpy of formation is −0.508 ± 0.024 eV per atom, at 298 K, from a review of thermodynamic studies, taken here to be of the form with space group P6_3/mmc (assessed by Klein et al., Journal of Chemical Thermodynamics, 1994).", "A measured enthalpy of formation is usually for about 298 K, and from the elements in their standard states. It includes zero-point motion and the heat that the compound and its elements take up from 0 K, which a calculated formation energy leaves out.", "Measured: band gap 0 eV (a metal, no gap).", "Measured: density 4.561 g/cm³ (X-ray density).", "Measured: density 4.56 g/cm³ (C14, MgZn2 type Laves phase, calculated from X-ray cell).", "Measured: formation enthalpy -168.9 kJ/mol (C14 Laves, MgZn2 type (hP12), 298 K, solution calorimetry in liquid Al).", "Measured: formation enthalpy -147 kJ/mol (give or take 0.024, at 298 K, from a review of thermodynamic studies)."], "notes_on_the_results": {"notes": ["Learned potentials relaxed some other structures of this formula and put them higher, and DFT didn't calculate them, so one may still be lower. The nearest are in space groups Cmmm and I4_1/amd, and are estimated to lie about 45 and 50 meV per atom higher.", "The relaxed crystal is itself among the listed phases, one from the Materials Project, and the Materials Project or the COD lists a sample in its space group.", "No lower state came from starting with parallel spins."]}, "run_times": {"relaxation_and_ground_state": ["r²SCAN single point, 5 runs (12 atoms): from 3 s (196 k-points, light settings) to 14 s (196 k-points, spin-polarised, light settings) on 4 vCPUs, summing to 51 s.", "r²SCAN relaxation (12 atoms, 245 k-points, 5 steps): 27 s on 4 vCPUs (Intel Xeon 6975P-C).", "r²SCAN single point with band energies (12 atoms, 320 k-points, bands at 112 k-points): 19 s on 4 vCPUs (Intel Xeon Platinum 8375C).", "Together these used 6.5 vCPU-minutes."]}}